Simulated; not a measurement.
{"formula": "RuZn15", "space_group": "P-6m2", "property": "plasma frequency and Fermi velocity", "method": {"name": "r²SCAN", "program": "The DFT code and BoltzTraP2 26.3.1", "known_error": "In our tests on 28 metals, its plasma frequencies missed the measured ones by 13% in the median and were mostly too high, most of all in the magnets Fe and FeSn, at 1.7 and 2.6 times the measured."}, "notes": ["BoltzTraP2 interpolated the bands from 1188 irreducible k-points. The sums over the Fermi surface are at 300 K, without spin–orbit coupling. The plasma frequency is Drude's, unscreened. All electrons are taken to have one mean free path λ, which isn't calculated. Correlations that make electrons heavier are left out."], "values": {"plasma_frequency_eV": 5.15, "rms_fermi_velocity_1e5_m_per_s": 7.04, "resistivity_times_mean_free_path_1e-16_ohm_m2": 14.4}, "structure": {"cell": {"a": 5.462, "c": 8.61}, "sites": [["Ru", "1a", 0, 0, 0], ["Zn", "1b", 0, 0, 0.5], ["Zn", "2h", "1/3", "2/3", 0.257], ["Zn", "3j", 0.4973, 0.5027, 0], ["Zn", "3k", 0.5013, 0.4987, 0.5], ["Zn", "6n", 0.8344, 0.1656, 0.2469]], "relaxed_in": "r²SCAN", "starting_structure": "a calculated one from the Alexandria database"}, "ground_state": {"method": "r²SCAN", "program": "dft", "energy_above_hull_meV_per_atom": 38, "magnetic_order": "none"}, "notes_on_the_results": {"notes": ["On their own k-mesh, these sums have 0.28 states per eV and atom at the Fermi level.", "The resistivity times λ is 15.1 × 10⁻¹⁶ Ω m² in the ab plane and 13.3 along c, with a harmonic mean of 14.4."]}, "run_times": {"this_property": ["r²SCAN single point with band energies, 9 runs (16 atoms, 245 k-points): from 10 s (bands at 48 k-points) to 74 s (bands at 1,188 k-points) on 16 vCPUs (AMD EPYC), summing to 5.9 min.", "BoltzTraP2, band interpolation and Boltzmann transport, 5 runs (16 atoms, 7 bands): from 8 s (48 irreducible k-points) to 26 s (1,188 irreducible k-points) on 4 vCPUs (AMD EPYC), summing to 74 s.", "Together these used 1.7 vCPU-hours."]}}